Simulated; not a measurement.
{"formula": "Mn2NiRhN", "space_group": "P4/mmm", "property": "optical response and colour of a metal", "method": {"name": "r²SCAN", "program": "dft", "known_error": "In our tests on 21 metals, its reflectance near 633 nm missed the measured one by 4 percentage points in the median, but by 19 to 28 in copper, TiN and AuAl₂, and in an earlier test by 38 in VN."}, "notes": ["The spectrum is that of independent particles, without local fields or spin–orbit coupling. The free electrons' damping isn't calculated, but taken as 0.1 eV. The transitions between bands are smeared by 0.1 eV, and their lifetimes, which would smooth peaks and dips, are left out.", "A reflectance is a flat surface's at normal incidence, and the colour is that of its mirror reflection in daylight. They and ε are means over polarisations. The film is free-standing and has that mean ε, and the sunlight is AM1.5G. The sphere is far smaller than the wavelength, and a value for a range is a mean over photon energy. The dip is the lowest clear local minimum from 390 to 750 nm, and its place is only rough.", "These are the figures of the magnetic order that is given, and can change much with that order. The plasma energy and colour can be far off if the moments are false.", "The lowest plasmon is taken as the first energy at which ε₁ rises through zero with an ε₂ under 2, or under 5 if that zero is sharp. The strongest peak of energy loss can lie far higher. Over 8 eV ε₁ often grazes zero, so the plasmon can be many eV wide, and another zero could have counted. Its energy hasn't been tested against measurement.", "The remaining notes are on the crystal's structure and ground state.", "r²SCAN can give a metal moments that are too large, or that the real one lacks, and can choose the wrong order.", "r²SCAN's large moments on Mn made several metals' volumes over 5% too large in our tests."], "values": {"unscreened_plasma_energy_of_free_electrons_eV": 3.59, "least_unscreened_plasma_energy_over_polarisations_eV": 3.29, "polarisation_of_plasmon_and_onset": "along c", "lowest_plasmon_eV": 9.03, "interband_onset_eV": null, "reflectance_percent": {"450 nm": 50, "550 nm": 58, "633 nm": 54, "650 nm": 54}, "permittivity_at_633_nm": {"ε1": 1.6, "ε2": 22}, "dip_in_reflectance": {"wavelength_nm": 440, "reflectance_percent": 49}, "interband_ε2": {"0.5 eV": 68, "0.75 eV": 48, "1 eV": 37, "1.25 eV": 29, "1.5 eV": 28, "2 eV": 22, "3 eV": 16, "5 eV": 7.4}, "colour_CIELAB": {"L*": 80, "a*": -4, "b*": 5, "C*": 7}, "sunlight_absorbed_by_an_opaque_piece_percent": 41, "daylight_through_a_10_nm_film_percent": 21, "width_of_hyperbolic_range_eV": 0.0, "absorption_of_a_small_sphere_in_water_um2_per_um3": {"400 to 700 nm": 15, "700 to 1350 nm": 4.8}, "mean_interband_ε2_from_800_to_2500_nm": 39}, "structure": {"cell": {"a": 3.917, "c": 3.76}, "sites": [["Mn", "2e", 0, 0.5, 0.5], ["Ni", "1a", 0, 0, 0], ["Rh", "1c", 0.5, 0.5, 0], ["N", "1b", 0, 0, 0.5]], "relaxed_in": "r²SCAN", "starting_structure": "a calculated one from the Alexandria database"}, "ground_state": {"method": "r²SCAN", "program": "dft", "energy_above_hull_meV_per_atom": 30, "magnetic_order": "antiferromagnetic"}, "notes_on_the_results": {"notes": ["The free electrons' plasma energy is 3.59 eV (3.3 across c and 4.1 along c). The plasmon is given for light polarised along c, where the crystal conducts best. That polarisation's ε₁ first rises through zero at 1.46 eV, but with an ε₂ of 19 that is too damped to count as a plasmon. The lowest zero that is sharp, or has little loss, is the plasmon at 9.03 eV.", "For light polarised along c, the ε₂ of the transitions between bands is already over 1 at 0.3 eV, the lowest energy that is looked at, so no onset is given. A clear window, in which it stays under 1 just above the plasmon, is looked for only where the plasmon lies under 5 eV.", "At 633 nm, depending on the polarisation, it reflects 55% across c and 50% along c, a contrast of 5 points.", "Between 0.5 and 5 eV, a small sphere of it in water absorbs with its most prominent peak at 3.68 eV, where its cross-section for each volume is 43 μm² per μm³ and ε is −2.9 + 8.5i for the polarisation that absorbs most. By 5 eV that cross-section has risen further, to 66. The sphere's plasmon needs ε₁ near −3.5 and a small ε₂.", "From 0.81 eV to 1.46 eV, ε₁ is negative for one polarisation and positive for another, and that is the widest of several such stretches. But to count as hyperbolic it has to be larger in size than ε₂ in both, and no such range is 0.05 eV wide. Within that stretch it comes nearest at 1.04 eV, where ε is 9.2 + 36i across c and −24 + 40i along c."]}, "run_times": {"this_property": ["r²SCAN single point with independent-particle optics (10 atoms, 810 k-points, 405-point k-mesh for the optics, 150 bands, k·p interpolation between the k-points, spin-polarised): 85 s on 16 vCPUs (Intel Xeon)."]}}